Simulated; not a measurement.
{"subject": "Diffusion of one Au adatom on W(110) under 3% of biaxial compression", "series": ["Adatoms on W(110) under 3% of biaxial compression, in which the adatom changes", "Au adatoms on W(110), under strain, in which the biaxial strain changes"], "substrate": "The cell has W₆₄ and one adatom, in 10.62 × 10.62 Å at 109°, and is 22.2 Å high. It was cut from the bcc crystal (a = 3.162 Å in r²SCAN+rVV10), with close-packed rows along x, and its lowest 32 atoms are held. The clean slab was relaxed in each semilocal method, also from one random shake, which found nothing lower by over 0.02 eV. No other reconstruction was tried, whatever the real face does.", "method": {"r²SCAN+rVV10": "Plane-wave PAW in the DFT code, with a cutoff of 450 eV (the middle of a smooth one), 3 × 3 k-points centred on Γ, Gaussian smearing of 0.15 eV extrapolated to zero, and a dipole correction. Sites and saddles were run without spin, unless a test of each found a lower magnetic state. Each site and saddle is converged to 0.03 eV/Å on DFT's own forces, and each saddle's DFT curvature along its path is negative or nearly zero, unless a doubt says otherwise. Forces had an SCF tolerance of 1e-6 eV an atom, which is looser than the default. Each energy had the default, and the program's search for lower electronic states.", "PBEsol": "Converged in the same way at its own lattice constant (-0.2%), with a cutoff of 420 eV. Its points began at r²SCAN+rVV10's, and it had no search of its own for other sites or paths.", "RPBE": "Converged in the same way at its own lattice constant (+1.1%), with a cutoff of 420 eV. Its points began at r²SCAN+rVV10's, and it had no search of its own for other sites or paths.", "search": "The learned potential PET-MAD-S v1.6.0 and then PET-OMat-S v1.0.0, corrected to this case's 10 r²SCAN+rVV10 points, proposed the structures. From 6 unlike places it found 1 site and traced 3 paths between sites, and 3 exchanges with one surface atom, of which DFT followed the lowest if it came within about 0.6 eV of the hops. Every energy here is DFT's, but which sites a saddle joins, and the stability of each point in other directions, rest on that corrected potential. An exchange that DFT didn't follow can still end far below the adatom's lowest site.", "left_out": "The energies have no zero-point or thermal part, and no spin–orbit coupling. The cell is neutral, and the surface has no defects but those named."}, "known_errors": ["No measurement on a strained, capped, alloyed or partly covered metal was compared. Against 87 measured barriers on flat faces, mostly of metals, r²SCAN+rVV10's median error is 26% (0.08 eV), more often too high than too low, which misses our mark of 20%. Between cases that share an adatom or a substrate and differ by over 0.1 eV, it has the right order in 169 of 186 pairs, with a mean error of 47% of the mean difference. The measurements have errors too, and those of different laboratories sometimes differ severalfold. On the 67 that all three have, the median errors are 25% in r²SCAN+rVV10, 26% in PBEsol and 19% in RPBE.", "Against 26 measured adsorption energies of metal atoms, nearly all on metals, r²SCAN+rVV10's median error is 26% (0.53 eV; always guessing the measured median gives 15%), and it binds too strongly in 21. That misses our mark of 10%.", "A harder search from other starts, begun on another potential, was made for 24 random cases of this sort. It changed none of 31 barriers by over 0.03 eV, and 2 more had a value in only one of the searches. Rearranged structures are only met by chance, and it met one over 0.1 eV below the usual search's lowest in 1 of those cases. In one its lowest site was 1.6 eV (20%) higher.", "In 15 random cases on flat metals, two more layers with a finer k-mesh and more vacuum changed barriers by a mean of 0.01 eV (2% of their mean size) and at most 0.03 eV, and adsorption energies by a mean of 0.04 eV (1% or less of their mean size) and at most 0.14 eV. In 1 case the larger cell gave no barrier. In one more the two cells' lowest sites were unlike structures, 2.8 eV apart.", "In 11 random cases on flat metals, a wider cell changed barriers by a mean of 0.01 eV (3% of their mean size) and at most 0.07 eV, and adsorption energies by a mean of 0.04 eV (1% of their mean size) and at most 0.11 eV. In one more the two cells' lowest sites were unlike structures, 1.1 eV apart."], "meanings": "An adsorption energy is from the clean slab and the free atom, and is negative where the atom binds. A barrier for hopping is the highest saddle on the lowest route that was found from the adatom's lowest site to a copy of it, less that site's energy. A structure counts as rearranged, and not as a site, if an atom of the slab has left its place, or if the adatom lies over 2 Å below where it would touch the slab from above (by covalent radii).", "energies_eV": {"barrier for hopping, in the easiest direction": {"r²SCAN+rVV10": 0.263, "PBEsol": 0.253, "RPBE": 0.191}, "adsorption energy": {"r²SCAN+rVV10": -4.114, "PBEsol": -4.036, "RPBE": -3.116}}, "agreement_between_methods": ["The barrier for hopping spans 0.072 eV among these 3 methods, or 31% of their mean size.", "The adsorption energy spans 0.998 eV among these 3 methods, or 27% of their mean size.", "They agree on the sign of each energy that more than one of them gives."], "rates_per_second": {"about": "At 25, 100, 250 and 400 °C, for crossing one copy of that saddle from the site that its barrier counts from, by transition-state theory with no tunnelling or recrossing. Every method takes r²SCAN+rVV10's prefactors, which treat the adatom alone, on a held slab, as a quantum harmonic oscillator. The prefactors haven't been checked against measurements, and an error of 0.1 eV in a barrier changes a rate 49-fold at 25 °C and 5.6-fold at 400 °C.", "hopping, in the easiest direction": {"prefactor": "5.0e11, 5.0e11, 5.0e11, 5.0e11 (from vibrations of 0.5, 2.0 and 3.7 THz at the site, and 1.9 and 3.8 THz across the saddle)", "r²SCAN+rVV10": "1.8e7, 1.4e8, 1.5e9, 5.3e9", "PBEsol": "2.6e7, 1.9e8, 1.8e9, 6.3e9", "RPBE": "2.9e8, 1.3e9, 7.2e9, 1.8e10", "fastest_over_slowest": "16, 9.4, 4.9, 3.5"}}, "routes_in_r²SCAN+rVV10": {"barrier for hopping, in the easiest direction": "Routes of this height span the whole plane. On the corrected potential one of them has 2 moves, of 2.3 and 0.4 Å, and advances by (2.7, 0.0) Å."}, "sites_and_saddles_in_r²SCAN+rVV10": {"lowest site": {"place": "0.2 Å from a long bridge (the lattice's own site)", "nearest_neighbours_A": "2 W at 2.66, 1 W at 2.89, 1 W at 3.16", "height_over_the_clean_slab's_outermost_atom_A": 2.15, "most_displaced_atom_of_the_slab": "W, by 0.05 Å", "adatom's_Bader_charge_e": -0.51, "adatom's_Hirshfeld_moment_muB": 0.0, "change_in_the_work_function_eV": -0.36, "atoms_around_the_adatom_A": "Au 0.00 0.00 0.00; W -1.07 -1.17 -2.14; W 0.75 1.40 -2.14; W 1.62 -1.14 -2.10; W -1.93 1.36 -2.11; W -0.15 -3.65 -2.15; W 3.39 1.36 -2.15"}, "saddle of the hop": {"energy_over_the_lowest_site_eV": 0.263, "place": "a short bridge", "nearest_neighbours_A": "2 W at 2.62", "height_over_the_clean_slab's_outermost_atom_A": 2.27, "most_displaced_atom_of_the_slab": "W, by 0.04 Å", "adatom's_Bader_charge_e": -0.46, "adatom's_Hirshfeld_moment_muB": 0.0, "change_in_the_work_function_eV": -0.37, "adatom's_rough_share_of_the_motion_along_the_path": 0.98, "atoms_around_the_adatom_A": "Au 0.00 0.00 0.00; W -0.46 1.28 -2.24; W 0.46 -1.28 -2.24; W 2.21 1.24 -2.25; W -2.21 -1.25 -2.25; W -3.11 1.25 -2.26; W 3.11 -1.26 -2.26"}}, "clean_surface": {"work_function_eV": {"r²SCAN+rVV10": 5.13, "PBEsol": 5.03, "RPBE": 4.82}, "top_layer's_d_band_centre_from_the_Fermi_level_eV": {"r²SCAN+rVV10": {"W": -0.04}}}, "free_atom": {"moment_muB": {"r²SCAN+rVV10": 1.0, "PBEsol": 1.0, "RPBE": 1.0}}, "run_times": ["r²SCAN+rVV10 relaxation of a bulk metal in the DFT code (1 atoms): 9 s on 8 vCPUs (AMD EPYC).", "r²SCAN+rVV10 relaxation of a clean slab (64 atoms): 330 s on 16 vCPUs (AMD EPYC).", "search for sites and paths on the learned potential PET-MAD-S v1.6.0 (65 atoms): 158 s on 8 vCPUs (AMD EPYC).", "r²SCAN+rVV10 single points that steer the search in the DFT code, 2 runs (65 atoms): 10 to 15 s each on one H100.", "search for sites and paths on the learned potential PET-OMat-S v1.0.0, corrected to the DFT points so far, 2 runs (65 atoms): 112 to 174 s each on 8 vCPUs (AMD EPYC, Intel Xeon).", "r²SCAN+rVV10 points that settle a minimum, and its search for lower states, in the DFT code (65 atoms): 36 s on one H100.", "r²SCAN+rVV10 points that settle a saddle, and its search for lower states, in the DFT code (65 atoms): 38 s on one H100.", "r²SCAN+rVV10 single point of a clean slab, with the search for lower states, in the DFT code (64 atoms): 688 s on 16 vCPUs (AMD EPYC).", "r²SCAN+rVV10 states of a free atom in the DFT code (1 atoms): 21 s on 8 vCPUs (AMD EPYC).", "r²SCAN+rVV10 single points for the adatom's vibrations in the DFT code, 2 runs (65 atoms): 20 s each on one H100.", "PBEsol relaxation of a bulk metal in the DFT code (1 atoms): 8 s on 8 vCPUs (AMD EPYC).", "PBEsol relaxation of a clean slab, 2 runs (64 atoms): 25 to 230 s each on 16 vCPUs (AMD EPYC, Intel Xeon 6975P-C).", "PBEsol single point of a clean slab, with the search for lower states, in the DFT code (64 atoms): 453 s on 16 vCPUs (Intel Xeon).", "PBEsol states of a free atom in the DFT code (1 atoms): 10 s on 8 vCPUs (AMD EPYC).", "PBEsol points that settle a minimum, and its search for lower states, in the DFT code (65 atoms): 36 s on one H100.", "PBEsol points that settle a saddle, and its search for lower states, in the DFT code (65 atoms): 27 s on one H100.", "RPBE relaxation of a bulk metal in the DFT code (1 atoms): 7 s on 8 vCPUs (AMD EPYC).", "RPBE relaxation of a clean slab, 2 runs (64 atoms): 37 to 636 s each on 16 vCPUs (Intel Xeon, Intel Xeon Platinum 8375C).", "RPBE single point of a clean slab, with the search for lower states, in the DFT code (64 atoms): 576 s on 16 vCPUs (Intel Xeon).", "RPBE states of a free atom in the DFT code (1 atoms): 9 s on 8 vCPUs (AMD EPYC).", "RPBE points that settle a minimum, and its search for lower states, in the DFT code (65 atoms): 41 s on one H100.", "RPBE points that settle a saddle, and its search for lower states, in the DFT code (65 atoms): 26 s on one H100."]}